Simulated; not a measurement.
{"formula": "C6H2O2Br4", "space_group": "P2_1/c", "property": "electric field gradients and quadrupole couplings", "method": {"name": "r²SCAN+rVV10", "program": "dft", "known_error": "In our tests on 74 crystals, 83 quadrupole couplings of various elements lay typically 10% from the measured ones, and within 25% four times in five, though small ones can be far off."}, "notes": ["The gradients are for atoms at rest. Vzz is the tensor's principal value of largest size. A coupling is the size of eQVzz/h, for the isotope's tabulated quadrupole moment Q (Stone, IAEA, INDC(NDS)-0833, 2021). A site's number counts its element's sites in the structure's order.", "Our tests had no ²H. Where water or a CH₃, NH₃ or NH₄ group turns, a measured coupling is an average, and can be far smaller.", "The remaining notes are on the crystal's structure and ground state.", "In a crystal of molecules, the gap in r²SCAN+rVV10 was typically 35 to 45% narrower than by G₀W₀ in our tests."], "caution": "Some of these results are doubtful; see the notes after them.", "values": {"sites": {"C1": {"Vzz_1e21_V_per_m2": 2.67, "asymmetry": 0.48}, "C2": {"Vzz_1e21_V_per_m2": 2.95, "asymmetry": 0.46}, "C3": {"Vzz_1e21_V_per_m2": -2.19, "asymmetry": 0.7}, "H": {"Vzz_1e21_V_per_m2": 3.66, "asymmetry": 0.15, "isotope": "2H", "quadrupole_coupling_size_MHz": 0.253, "highest_NQR_line_MHz": 0.199}, "O": {"Vzz_1e21_V_per_m2": 15.8, "asymmetry": 0.81, "isotope": "17O", "quadrupole_coupling_size_MHz": 9.77, "highest_NQR_line_MHz": 2.66}, "Br1": {"Vzz_1e21_V_per_m2": 79.9, "asymmetry": 0.09, "Vzz_axis": "towards a neighbouring C", "isotope": "79Br", "quadrupole_coupling_size_MHz": 596, "highest_NQR_line_MHz": 299}, "Br2": {"Vzz_1e21_V_per_m2": 79.2, "asymmetry": 0.18, "Vzz_axis": "towards a neighbouring C", "isotope": "79Br", "quadrupole_coupling_size_MHz": 591, "highest_NQR_line_MHz": 297}}}, "structure": {"cell": {"a": 8.774, "b": 4.702, "c": 13.445, "beta": 126.94}, "sites": [["C", "4e", 0.067, 0.1877, 0.0978], ["C", "4e", 0.1281, 0.6511, 0.4926], ["C", "4e", 0.1984, 0.0364, 0.0918], ["H", "4e", 0.4231, 0.2224, 0.2318], ["O", "4e", 0.3887, 0.0572, 0.1781], ["Br", "4e", 0.1636, 0.0644, 0.7334], ["Br", "4e", 0.3062, 0.6423, 0.9863]], "relaxed_in": "r²SCAN+rVV10", "starting_structure": "a measured one from the Crystallography Open Database"}, "ground_state": {"method": "r²SCAN+rVV10", "program": "dft", "energy_above_hull_meV_per_atom": 221, "magnetic_order": "none"}, "notes_on_the_results": {"notes": ["By Löwdin's projections, Br1's p orbital along the axis of Vzz holds 1.16 electrons, and the two across it 1.93 each on average; Br2's p orbital along the axis of Vzz holds 1.18 electrons, and the two across it 1.93 each on average. These counts move charge from anions to cations, so they compare only between sites with like neighbours, and to about 0.03 electron. In our tests such counts followed large changes of a gradient, but not always those of about 10%.", "Where the asymmetry is near 1, Vzz's sign and axis say little."]}, "run_times": {"this_property": ["r²SCAN+rVV10 single point with electric field gradients (28 atoms, 96 k-points): 13 s on 16 vCPUs (AMD EPYC).", "r²SCAN+rVV10 single point (28 atoms, 96 k-points): 19 s on 16 vCPUs (AMD EPYC).", "Together these used 8.5 vCPU-minutes."]}}